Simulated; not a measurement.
{"formula": "Y2WO6", "space_group": "P2_12_12_1", "property": "point defect", "of": {"defect": "Mg on Y's site", "site": ["Y", "4a", 0.0196, 0.103, 0.4656]}, "method": {"name": "r²SCAN supercell at one k-point, searched from several starting structures in PBEsol, corrected for its size, and set against HSE06's band edges", "program": "VASP 6.6.1, with our DFT code for the band edges and the permittivity, and pydefect 0.10.1 for the correction", "known_error": "Twenty-four acceptors' levels were 0.26 eV from measured ones on average, and mostly too deep, and localised holes were up to 0.8 eV too deep; formation energies were 0.5 eV off for Schottky and Frenkel pairs, nearly all in halides, and a like calculation of neutral oxygen vacancies was 0.8 eV off."}, "notes": ["Charges from +1 to −1 were calculated, in a supercell of 72 atoms whose images lie 10.4 Å apart. There, at one mean-value k-point, away from Γ, VASP relaxed eleven defect structures with PBEsol, and then, with r²SCAN, the best at each charge that the defect held. A relaxation stops, often at its first step in the second functional, once it is predicted to gain under 4 meV more in the first or 8 meV in the second, and that gain is counted. One that runs out of steps may have up to 50 meV left. The size correction (after Kumagai and Oba) uses a static permittivity of 16.9 to 19.6 by axis. Of two sites it is on the one that is lowest at a charge of −1, by 0.15 eV in PBEsol. Its other charges were started only there, and on another site its levels may differ.", "The remaining notes are on the crystal's structure and ground state.", "A real form can lie above another if it is made at high pressure or temperature. DFT can also misrank two forms, as r²SCAN puts rutile above anatase, and hcp Co above bcc.", "In a wide-gap oxide of Ti, V, Nb, Ta, Mo or W, the gap in r²SCAN is typically 0 to 15% below the measured edge of absorption, by our tests."], "caution": "Some of these results are doubtful; see the notes after them.", "structure": {"cell": {"a": 5.22, "b": 9.049, "c": 9.905}, "sites": [["Y", "4a", 0.0196, 0.103, 0.4656], ["Y", "4a", 0.0369, 0.2195, 0.8719], ["W", "4a", 0.0392, 0.495, 0.3471], ["O", "4a", 0.0827, 0.8439, 0.0307], ["O", "4a", 0.1749, 0.9528, 0.2965], ["O", "4a", 0.1831, 0.6374, 0.8194], ["O", "4a", 0.1932, 0.6392, 0.2365], ["O", "4a", 0.2307, 0.1129, 0.0679], ["O", "4a", 0.2525, 0.4102, 0.9936]], "relaxed_in": "r²SCAN", "starting_structure": "a measured one from the Crystallography Open Database"}, "values": {"host_band_gap_eV": 4.99, "stable_charges": [1, 0, -1], "transition_levels": [{"charges": "+1/0", "above_valence_band_eV": null, "below_conduction_band_eV": null}, {"charges": "0/-1", "above_valence_band_eV": 1.32, "below_conduction_band_eV": 3.66, "kind": "hole localised at the defect"}], "formation_energy_with_fermi_level_at_valence_band_top_eV": {"+1": 1.11, "0": 1.97, "-1": 3.3}, "formation_energy_with_fermi_level_in_mid_gap_eV": 0.8, "growth_for_these_energies": {"favours_the_defect": "most", "chemical_potentials_from_elements_at_0_K_eV": {"Mg": -4.85, "Y": -8.23}, "in_equilibrium_with": ["O₂ gas at 1000 K and 1 bar", "solid MgO from the Materials Project", "solid MgWO₄ from the Materials Project"]}, "unpaired_electrons": {"+1": 0, "0": 1, "-1": 0}, "capture_of_a_carrier": {"charge_before": 0, "captures": "electron", "zero_phonon_line_eV": 3.66, "relaxation_energy_eV": 1.32, "mean_phonon_energy_meV": 49, "huang_rhys_factor": 27.0, "classical_barrier_to_nonradiative_capture_eV": 1.05, "emission_peak_if_radiative_eV": 2.35, "emission_width_at_300_K_eV": 0.69}}, "ground_state": {"method": "r²SCAN", "program": "our DFT code", "energy_above_hull_meV_per_atom": 16, "magnetic_order": "none"}, "notes_on_the_results": {"notes": ["Aligned by the mean electrostatic potential, HSE06's valence-band top lies 0.74 eV below r²SCAN's, and its conduction-band bottom 0.44 eV above r²SCAN's, whose gap is 3.81 eV with the supercell's settings. These values leave out spin–orbit coupling, which narrows the ground state's gap by 0.08 eV. Unless it is said below, a deep level stays put while those edges move, so its depth changes by that edge's shift.", "The level (+1/0) isn't settled, since if the localised hole comes out too deep, it comes out too near the valence band. The crossing (+1/−1) doesn't depend on that, and lies 1.09 eV above the valence-band top. At the level (0/−1) the hole is localised on a single O (one with 1 W and 2 Y neighbours). Its energy is taken from the orbital that it empties, in the distorted cell with that orbital filled, since r²SCAN would spread it out, and moves with the valence-band top from r²SCAN to HSE06.", "At a charge of −1, it has 5 O at 2.05 to 2.18 Å, where Y had 7 O at 2.23 to 2.56 Å (of which 2 O are now 2.76 to 3.00 Å away). At a charge of +1, it has 5 O at 2.00 to 2.40 Å, where Y had 7 O at 2.23 to 2.56 Å (of which 2 O are now 2.60 to 2.88 Å away), and lies 0.5 Å off the site, and one O atom has moved 1.2 Å off its site, and two O have formed a bond of 1.50 Å. At a charge of 0 the defect has the localised hole. 73% of its orbital is on one O, with 11% on another O nearby. The first O's bond to W, of 1.90 Å, lengthens by 0.16 Å, and its 2 bonds to Y, of 2.31 to 2.37 Å, lengthen by between 0.07 and 0.10 Å.", "At a charge of 0 the defect can capture an electron from the conduction-band bottom, which frees 3.66 eV. The atoms then move, by 3.5 amu^½ Å in mass-weighted distance, and give 1.32 eV to phonons, so the emission peaks at 2.35 eV. Of that relaxation, 0.34 eV is the correction for the cell's size, mostly for the ions' polarisation beyond it. The motion and its forces are only those within the cell. By the forces that set off that motion, the phonons' mean energy is 49 meV, and so the Huang–Rhys factor is 27. That makes the band 0.60 eV wide at half its height in the cold, and 0.69 eV at 300 K. The two states' parabolas cross 1.0 eV up, which is the classical barrier to capture without light. Any error in HSE06's gap passes into these energies. Stiff modes rule the phonons' mean energy, so the Huang–Rhys factor is a lower bound. The electron is taken from its band's edge, though by this method it first traps itself in this crystal, by 0.71 eV, which would lower the zero-phonon line by as much. In our tests in GaN, this method's emission peaks were 0.15 to 0.9 eV too low.", "By this method a hole also traps itself in the perfect crystal, by 1.03 eV, so no more than the rest of its depth binds it to the defect.", "These numbers aren't settled, and are only for information. Counted from the valence-band top, the runs put the level (+1/0) at 0.86 eV.", "O₂ is taken as no richer than at 1000 K and 1 bar, and all else is at 0 K. With the Fermi level less than 1.69 eV below the conduction-band bottom its energy is below zero, so it would form until it had pushed the Fermi level back.", "The charge 0 is stable by only 0.23 eV, which is within this method's error, so it may not be stable at all. This Mg has no valence electron left to give once the defect's charge is −1, so at +1 the further holes are on the host's atoms. Only the nearest neighbours are listed, so longer bonds may be left out. In such a compound of W, HSE06's gap may be too wide as well as too narrow, and the levels' depths err with it. The edges' error also passes into the formation energies of charged states, and of those with a shallow or localised carrier.", "The remaining notes are on the crystal's structure and ground state.", "The crystal lies 16 meV per atom above another structure of this formula, one from the Materials Project in space group P2/c."]}, "run_times": {"this_property": ["Our DFT code, r²SCAN single point (36 atoms, 24 k-points): 27 s on 4 vCPUs (AMD EPYC).", "Our DFT code, HSE06 single point with band energies (36 atoms, 12 k-points, bands at 3 k-points): 3.7 min on 16 vCPUs (AMD EPYC).", "Our DFT code, r²SCAN single point with band energies (36 atoms, 54 k-points, bands at 4 k-points): 15 s on 16 vCPUs (AMD EPYC).", "Our DFT code, r²SCAN DFPT Γ-point phonons, permittivity and Born charges with their ground state (36 atoms, 24 k-points, further k-points of its own for the field's response): 2.8 min on 16 vCPUs (AMD EPYC).", "pydefect, finite-size charge corrections, 21 runs: 2 to 3 s each on 4 vCPUs (AMD EPYC), summing to 48 s.", "Its runs, timed or not, include those on the perfect crystal, and any on an element, but not those behind its hull of competing phases."]}}